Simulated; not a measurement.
{"series": "W adatoms on faces of Nb", "what_changes": "the face", "about": "These values are gathered from the members' own records, and the series may have further members that aren't given here. A pair of members is compared in the methods that have both. The methods disagree on it if two put it in opposite orders, each by more than any stated margin, and it's otherwise too close to tell if one is within that margin. Signs are counted likewise. A percentage is null where the mean size is within the margin. Agreement between methods doesn't show that they're right.", "quantities": [{"quantity": "barrier for hopping, in the easiest direction, in eV", "methods_and_checks": ["Plane-wave PAW in the DFT code. Sites and paths were searched on a learned potential that was corrected to each member's first method, and were converged in every semilocal one, while any hybrid's values are single points. A barrier for hopping is the highest saddle on the lowest route that was found from the adatom's lowest site to a copy of it, less that site's energy. On flat faces, mostly of metals, r²SCAN+rVV10's barriers have a median error of 26% against 87 measurements, which misses our mark of 20%."], "members": [{"member": "Nb(100)", "note": "Its own record lists a doubt.", "r²SCAN+rVV10": 1.317, "PBEsol": 1.395, "RPBE": 1.39}, {"member": "Nb(110)", "r²SCAN+rVV10": 0.559, "PBEsol": 0.565, "RPBE": 0.523}], "agreement": {"margin": 0.02, "all methods": {"on_each_member's_sign": {"agree": 2, "disagree": 0}, "on_each_pair's_order": {"agree": 1, "disagree": 0}}, "PBEsol against r²SCAN+rVV10": {"on_each_member's_sign": {"agree": 2, "disagree": 0}, "on_each_pair's_order": {"agree": 1, "disagree": 0}, "mean_difference": 0.042, "mean_absolute_difference_as_percent_of_the_mean_size": 4.5, "mean_absolute_difference_in_changes_between_members_as_percent_of_their_mean_size": 9.5}, "RPBE against r²SCAN+rVV10": {"on_each_member's_sign": {"agree": 2, "disagree": 0}, "on_each_pair's_order": {"agree": 1, "disagree": 0}, "mean_difference": 0.0185, "mean_absolute_difference_as_percent_of_the_mean_size": 5.8, "mean_absolute_difference_in_changes_between_members_as_percent_of_their_mean_size": 14.4}}}, {"quantity": "adsorption energy, in eV", "methods_and_checks": ["Plane-wave PAW in the DFT code. Sites and paths were searched on a learned potential that was corrected to each member's first method, and were converged in every semilocal one, while any hybrid's values are single points. An adsorption energy is from the clean slab and the free atom, and is negative where the atom binds. Against 26 measured adsorption energies of metal atoms, nearly all on metals, r²SCAN+rVV10's median error is 26% (0.53 eV; always guessing the measured median gives 15%), and it binds too strongly in 21. That misses our mark of 10%."], "members": [{"member": "Nb(100)", "note": "Its own record lists a doubt.", "r²SCAN+rVV10": -7.42, "PBEsol": -8.402, "RPBE": -6.997}, {"member": "Nb(110)", "r²SCAN+rVV10": -5.928, "PBEsol": -6.736, "RPBE": -5.572}], "agreement": {"margin": 0.02, "all methods": {"on_each_member's_sign": {"agree": 2, "disagree": 0}, "on_each_pair's_order": {"agree": 1, "disagree": 0}}, "PBEsol against r²SCAN+rVV10": {"on_each_member's_sign": {"agree": 2, "disagree": 0}, "on_each_pair's_order": {"agree": 1, "disagree": 0}, "mean_difference": -0.895, "mean_absolute_difference_as_percent_of_the_mean_size": 13.4, "mean_absolute_difference_in_changes_between_members_as_percent_of_their_mean_size": 11.7}, "RPBE against r²SCAN+rVV10": {"on_each_member's_sign": {"agree": 2, "disagree": 0}, "on_each_pair's_order": {"agree": 1, "disagree": 0}, "mean_difference": 0.389, "mean_absolute_difference_as_percent_of_the_mean_size": 5.8, "mean_absolute_difference_in_changes_between_members_as_percent_of_their_mean_size": 4.5}}}]}